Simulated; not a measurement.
{"formula": "LaPdSn3", "space_group": "Cmmm", "property": "plasma frequency and Fermi velocity", "method": {"name": "r²SCAN", "program": "The DFT code and BoltzTraP2 26.3.1", "known_error": "In our tests on 28 metals, its plasma frequencies missed the measured ones by 13% in the median and were mostly too high, most of all in the magnets Fe and FeSn, at 1.7 and 2.6 times the measured."}, "notes": ["BoltzTraP2 interpolated the bands from 385 irreducible k-points. The sums over the Fermi surface are at 300 K, without spin–orbit coupling. The plasma frequency is Drude's, unscreened. All electrons are taken to have one mean free path λ, which isn't calculated. Correlations that make electrons heavier are left out."], "values": {"plasma_frequency_eV": 3.7, "rms_fermi_velocity_1e5_m_per_s": 7.08, "resistivity_times_mean_free_path_1e-16_ohm_m2": 27.2, "lowest_plasma_frequency_eV": 2.0, "highest_plasma_frequency_eV": 4.36, "resistivity_times_mean_free_path_along_best_axis_1e-16_ohm_m2": 19.4, "resistivity_times_mean_free_path_along_worst_axis_1e-16_ohm_m2": 83.5}, "structure": {"cell": {"a": 4.602, "b": 24.74, "c": 4.563}, "sites": [["La", "4i", 0, 0.1677, 0], ["Pd", "4j", 0, 0.3875, 0.5], ["Sn", "4i", 0, 0.4426, 0], ["Sn", "4j", 0, 0.0577, 0.5], ["Sn", "4j", 0, 0.2829, 0.5]], "relaxed_in": "r²SCAN", "starting_structure": "a calculated one from the Open Quantum Materials Database"}, "ground_state": {"method": "r²SCAN", "program": "dft", "energy_above_hull_meV_per_atom": 0, "magnetic_order": "none"}, "notes_on_the_results": {"notes": ["The plasma frequency is 4.36 eV along a, 4.25 along c and 2.00 along b, with a root mean square of 3.70. On their own k-mesh, these sums have 0.27 states per eV and atom at the Fermi level.", "The resistivity times λ is 19.4 × 10⁻¹⁶ Ω m² along a, 21.5 along c and 83.5 along b, with a harmonic mean of 27.2."]}, "run_times": {"this_property": ["r²SCAN single point with band energies, 5 runs (10 atoms, 243 k-points): from 13 s (bands at 68 k-points) to 24 s (bands at 320 k-points) on 16 vCPUs, summing to 1.8 min.", "BoltzTraP2, band interpolation and Boltzmann transport, 3 runs (10 atoms): from 4 s (5 bands, 68 irreducible k-points) to 5 s (6 bands, 152 irreducible k-points) on 4 vCPUs (AMD EPYC), summing to 13 s.", "Together these used 29 vCPU-minutes."]}}